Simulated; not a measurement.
{"reaction": "[PtCl₂(OH)₂(H₂O)₂] + Cl⁻ + H⁺ ⇌ [PtCl₃(OH)(H₂O)₂] + H₂O", "what": "Exchange of hydroxide, oxide or water for Cl⁻, and a proton, to give Pt(IV) with 3 × chloride, at a net charge of 0", "ligand": {"name": "chloride", "as_a_neutral_molecule": "HCl", "SMILES_without_its_movable_protons,_and_with_its_donors_numbered": "[Cl-:1]"}, "about": "An equilibrium in water at 25 °C and infinite dilution, of the sort that decides what wet etches, cleans and polishes dissolve and keep in solution. A complex here has one central atom, and is given in its lowest form found, with whatever number of bound waters that has. Ions and ligands are crossed to fill series, so many of these species would really precipitate, polymerise or react further, or form too slowly to be seen, and none of that is considered.", "series": ["Exchange of hydroxide, oxide or water for Cl⁻, and a proton, to give M(IV) with 3 × chloride, at a net charge of 0", "Exchange of hydroxide, oxide or water for L, with a charge of −1, and a proton, to give Pt(IV) with 3 × L, at a net charge of 0", "Exchange of hydroxide, oxide or water for Cl⁻, and a proton, to give Pt(IV) with n × chloride, at a net charge of 0", "Exchange of hydroxide, oxide or water for Cl⁻, and a proton, to give Pt(IV) with 3 × chloride, at a net charge of q"], "method": {"solvent": "There are two models of the water, both inside a continuum. The fuller one gives each solute 12 explicit outer waters, beyond any that are bound to its centre. The other has no outer waters. The continuum has no hydrogen bonds, and hydrates small or highly charged ions too weakly, so without outer waters a reaction that neutralises charge is often too favourable by many powers of ten.", "structures": "The learned potential OrbMol-v2, with a cheap continuum and corrections from DFT, searched the number of bound waters, the donors, the protons' places, the shape and the conformation. The lowest forms were then relaxed in B3LYP-D4 by PySCF, in C-PCM water with SMD's radii, with def2-SVP on H to F, def2-TZVP on heavier atoms (less the main groups' f functions), and diffuse functions on N, chalcogens and halogens. They were ranked by their free energy in ωB97M-V, the main method, less 8 kJ/mol for each bound water, which is our estimate of its gain from outer waters. The lowest was given outer waters, as were any close second and any likely form with one or two more bound waters, which may last only among outer ones. The lowest of those was then taken, by that method and the potential's vibrations, or by DFT's own where those were in doubt. It's used in every method. The model with no outer waters uses the form from which that cluster was begun, which needn't be its own lowest. Except under its clusters, a species is described below as it is with no outer waters.", "outer_waters": "The learned potential searched about 250 arrangements of the outer waters on that form, and B3LYP-D4 relaxed the whole of the likeliest cluster in which the solute keeps its protons and ligands. Its vibrations are from one-sided differences of DFT's forces, less the potential's estimate of their anharmonic error. A solute X has the chemical potential of X(H₂O)₁₂, less that of (H₂O)₁₂ at a twelfth of the liquid's concentration. One minimum so stands for the liquid's many arrangements. Bound waters may come off as it relaxes, which leaves more than 12 outer ones, and those further ones are subtracted at water's own chemical potential. The solute's conformation isn't searched again among the waters, so it may keep an inner hydrogen bond that they would really open. A free ligand, or an ion with only water's ligands, usually has the mean of two or three independent searches. Any CCSD(T) value with outer waters is ωB97M-V's, plus what CCSD(T) changes in the reaction without them, in which each proton is for this counted as H₃O⁺ less H₂O. There is none if a species has another form among the waters.", "free_energies": "All methods share the terms for nuclear motion: a rigid rotor with B3LYP-D4's unscaled harmonic vibrations, from differences of its forces, with Grimme's free-rotor entropy for modes under about 100 cm⁻¹. Small imaginary wavenumbers, which waters' nearly free turns often give, count as real. The terms include the spin's multiplicity and the symmetry number, which for a complex and its clusters is that of its donors on the nearest ideal polyhedron, halved if it's chiral and its ligand isn't. A linear complex has the whole molecule's, if that is larger. Other forms, conformers and orbital degeneracy aren't counted. Solutes are at 1 mol/L, and water is the pure liquid.", "energies": "Final energies are single points by PySCF, in the def2-TZVPD basis with density fitting, in SMD's continuum of water at 25 °C, with SMD18's radii for Br and I and at least 2 Å for each metal. Elements past Kr have def2's scalar-relativistic core potentials, and there is no other relativity, no spin–orbit coupling and no counterpoise correction. The second continuum is C-PCM, with 1.2 times the van der Waals radii (1.32 Å for H, and at least 2.4 Å for metals) and no surface tensions. The values in a vacuum are on the same structures. There most ions with two or more negative charges don't bind their last electrons, which only the basis holds in. CCSD(T) is a composite estimate of its basis limit in a vacuum, with ωB97M-V's solvation energy added: Hartree–Fock in quadruple zeta, MP2's correlation extrapolated from triple and quadruple zeta (both by PySCF), and Psi4's DLPNO-CCSD(T) less its local MP2 in triple zeta, with its normal cut-offs, but for a tight one on pairs and looser ones on triples. The bases are jun-cc-pV(n+d)Z for H, B to F and Al to Cl, cc-pwCVnZ for the d block, and aug-cc-pwCVnZ less its highest diffuse shell for the heavier p block, with core potentials from Cu on. The d block's outer cores and the heavier p block's d shells are correlated, and other cores are frozen. On 14 small reactions of ours, the local approximation was 0.014 eV (0.6% of their mean size) from canonical CCSD(T) on average, and at most 0.04 eV (3%), and bound every complex a little too weakly.", "water": "With outer waters, a water molecule's chemical potential is the step from (H₂O)₁₂ to (H₂O)₁₃, by the means of about 16 searches of each. Without them, it's that of one molecule in the continuum, at 55.34 mol/L.", "protons": "With outer waters, the proton's chemical potential is calculated, as the step from (H₂O)₁₂ to H⁺(H₂O)₁₂. Without them it isn't calculated: its hydration free energy is −1112.5 kJ/mol, which Tissandier and colleagues derived from measurements (as given by Kelly, Cramer and Truhlar, J. Phys. Chem. B 111, 408).", "properties": "Charges, spins and Wiberg's bond orders are of ωB97M-V's orbitals in SMD, in intrinsic atomic orbitals that are built on the free atoms' Hartree–Fock orbitals. The frontier levels are that calculation's too, where the lowest empty one is often a diffuse state, and the dipole is about the centre of mass.", "tests": "Of 464 species that were searched again with twice the starts, 13 came out over 14 kJ/mol lower with outer waters, which is 2.5 powers of ten in a constant, and 13 as much higher. The largest fall was 25 kJ/mol. Of 925 searches of outer waters on ions that had several, 1 ended over 25 kJ/mol above their middle one, or the lower of two. Such a stray is left out, but wouldn't be noticed in a complex with a ligand, which nearly always has only one. In 189 reactions with no outer waters, ωB97M-V/def2-QZVPPD was 2.9 kJ/mol from the main method on average (4.2% of their free energies' mean size). In 189 reactions with no outer waters, ωB97M-V by Psi4 was 0.9 kJ/mol from the main method on average (1.3% of their free energies' mean size).", "runs": "The runs below include those on rival forms, whose warnings needn't apply to the forms that are used."}, "results": [{"model": "with 12 outer waters", "equation": "[PtCl₂(OH)₂(H₂O)₂] + Cl⁻ + H⁺ ⇌ [PtCl₃(OH)(H₂O)₂] + H₂O", "known_error": "We found too few measured constants of this sort to check it. As a rough guide, this is the check of our binding constants. Against 553 binding constants that were measured, or follow from measured constants, ωB97M-V's values with 12 outer waters were 2.5 powers of ten off on average (50% of their mean size), with a mean error of +1.8.", "scatter": "Independent searches of one solute's outer waters scatter by about 6 kJ/mol, which here is a standard deviation of about 1.5 in the value.", "log₁₀ K of exchange": {"ωB97M-V": 4.9, "PBE0-D3(BJ)": 4.4, "r²SCAN-D4": 2.8, "CCSD(T)": 6.8}, "agreement": "The 4 methods agree in sign, and span 4.0, or 82% of ωB97M-V's value. They share the structures and the model of the water, whose errors aren't in that spread."}, {"model": "with no outer waters", "equation": "[PtCl₂(OH)₂(H₂O)₂] + Cl⁻ + H⁺ ⇌ [PtCl₃(OH)(H₂O)₂] + H₂O", "known_error": "We found too few measured constants of this sort to check it. As a rough guide, this is the check of our binding constants. Against 553 binding constants that were measured, or follow from measured constants, ωB97M-V's values with no outer waters were 9.3 powers of ten off on average (185% of their mean size), with a mean error of +9.3.", "log₁₀ K of exchange": {"ωB97M-V": 9.6, "PBE0-D3(BJ)": 12.9, "r²SCAN-D4": 11.2, "LC-ωPBE-D3(BJ)": 12.8, "CCSD(T)": 13.2}, "agreement": "The 5 methods agree in sign, and span 3.6, or 37% of ωB97M-V's value. They share the structures and the model of the water, whose errors aren't in that spread.", "in_another_continuum": {"ωB97M-V in C-PCM": 6.1}}], "free_energy's_parts_kJ_per_mol": {"ωB97M-V energy in a vacuum": -1461.6, "ωB97M-V SMD solvation": 250.6, "the protons' cited hydration": 1112.5, "B3LYP-D4 nuclear motion, with spin and symmetry": 43.4, "total with no outer waters": -55.0, "ωB97M-V change to the model with outer waters": 27.1, "total with 12 outer waters": -27.9}, "species": [{"species": "[PtCl₂(OH)₂(H₂O)₂]", "spin": "singlet", "spins_tried": ["singlet"], "coordination_number": 6, "shape": "octahedral", "opposite_each_other": ["Cl and Cl", "H₂O and OH", "H₂O and OH"], "bonds_to_the_centre": [{"donor": "Cl", "B3LYP-D4_lengths_Å": [2.351, 2.351], "ωB97M-V_bond_orders": [0.47, 0.47]}, {"donor": "OH", "B3LYP-D4_lengths_Å": [1.964, 1.964], "ωB97M-V_bond_orders": [0.62, 0.62]}, {"donor": "H₂O", "B3LYP-D4_lengths_Å": [2.114, 2.114], "ωB97M-V_bond_orders": [0.27, 0.27]}], "ωB97M-V_charges_e": {"Pt": 1.53, "Cl, on average": -0.51, "OH, on average": -0.46, "H₂O, on average": 0.2}, "most_positive_proton": {"on": "O", "ωB97M-V_charge_e": 0.448, "B3LYP-D4_bond_length_Å": 0.977}, "ωB97M-V_levels_eV": {"highest filled": -10.293, "lowest empty": -1.098}, "ωB97M-V_dipole_D": 8.32, "ωB97M-V_SMD_solvation_energy_kJ_per_mol": -132.0, "CCSD_T1_diagnostic": 0.0169, "B3LYP-D4_zero_point_energy_kJ_per_mol": 212.0, "symmetry_number": 2, "searched": {"relaxations by the learned potential": 264, "constitutions ranked by DFT": 8, "forms that DFT began to relax": 7}, "its_clusters_with_outer_waters": [{"hydrogen_bonds_given_to_the_outer_waters": 6, "hydrogen_bonds_taken_from_them": 6, "ωB97M-V_charge_on_them_e": 0.14, "B3LYP-D4_bonds_to_the_centre_Å": {"Cl": [2.35, 2.354], "OH": [1.991, 1.994], "H₂O": [2.075, 2.083]}, "ωB97M-V_chemical_potential_less_that_with_no_outer_waters_kJ_per_mol": -22.7}]}, {"species": "Cl⁻", "spin": "singlet", "ωB97M-V_most_negative_donor's_charge_e": -1.0, "ωB97M-V_levels_eV": {"highest filled": -8.9, "lowest empty": 2.17}, "ωB97M-V_dipole_D": 0.0, "ωB97M-V_SMD_solvation_energy_kJ_per_mol": -269.7, "CCSD_T1_diagnostic": 0.0066, "B3LYP-D4_zero_point_energy_kJ_per_mol": 0.0, "symmetry_number": 1, "its_clusters_with_outer_waters": [{"hydrogen_bonds_given_to_the_outer_waters": 0, "hydrogen_bonds_taken_from_them": 4, "ωB97M-V_charge_on_them_e": -0.25, "ωB97M-V_chemical_potential_less_that_with_no_outer_waters_kJ_per_mol": -32.2}, {"hydrogen_bonds_given_to_the_outer_waters": 0, "hydrogen_bonds_taken_from_them": 4, "ωB97M-V_charge_on_them_e": -0.27, "ωB97M-V_chemical_potential_less_that_with_no_outer_waters_kJ_per_mol": -30.5}, {"hydrogen_bonds_given_to_the_outer_waters": 0, "hydrogen_bonds_taken_from_them": 4, "ωB97M-V_charge_on_them_e": -0.26, "ωB97M-V_chemical_potential_less_that_with_no_outer_waters_kJ_per_mol": -31.9}]}, {"species": "[PtCl₃(OH)(H₂O)₂]", "spin": "singlet", "spins_tried": ["singlet"], "coordination_number": 6, "shape": "octahedral", "opposite_each_other": ["Cl and Cl", "Cl and H₂O", "H₂O and OH"], "bonds_to_the_centre": [{"donor": "Cl", "B3LYP-D4_lengths_Å": [2.297, 2.352, 2.354], "ωB97M-V_bond_orders": [0.64, 0.47, 0.48]}, {"donor": "OH", "B3LYP-D4_lengths_Å": [1.963], "ωB97M-V_bond_orders": [0.64]}, {"donor": "H₂O", "B3LYP-D4_lengths_Å": [2.112, 2.118], "ωB97M-V_bond_orders": [0.27, 0.27]}], "ωB97M-V_charges_e": {"Pt": 1.43, "Cl, on average": -0.47, "H₂O, on average": 0.21, "OH": -0.44}, "most_positive_proton": {"on": "O", "ωB97M-V_charge_e": 0.452, "B3LYP-D4_bond_length_Å": 0.976}, "ωB97M-V_levels_eV": {"highest filled": -10.37, "lowest empty": -1.509}, "ωB97M-V_dipole_D": 9.29, "ωB97M-V_SMD_solvation_energy_kJ_per_mol": -120.3, "CCSD_T1_diagnostic": 0.0164, "B3LYP-D4_zero_point_energy_kJ_per_mol": 180.7, "symmetry_number": 1, "searched": {"relaxations by the learned potential": 352, "constitutions ranked by DFT": 8, "forms that DFT began to relax": 11}, "B3LYP-D4_harmonic_wavenumbers_cm⁻¹": "106 114 131 146 149 151 164 178 198 218 232 237 312 324 360 409 413 609 653 692 794 811 1068 1588 1595 3660 3679 3733 3741 3751", "B3LYP-D4_atoms_Å": "Pt 0.000 0.000 0.000; Cl -0.720 1.209 -1.884; Cl 0.659 -1.286 1.858; Cl 0.877 1.900 0.946; O -0.806 -1.762 -0.840; O -1.875 0.312 0.934; O 1.694 -0.438 -0.890; H 1.755 0.146 -1.665; H -1.525 -1.566 -1.471; H -1.875 0.044 1.873; H -2.186 1.237 0.921; H -0.114 -2.215 -1.361", "its_clusters_with_outer_waters": [{"hydrogen_bonds_given_to_the_outer_waters": 4, "hydrogen_bonds_taken_from_them": 4, "ωB97M-V_charge_on_them_e": 0.28, "B3LYP-D4_bonds_to_the_centre_Å": {"Cl": [2.326, 2.351, 2.358], "OH": [1.984], "H₂O": [2.064, 2.071]}, "ωB97M-V_chemical_potential_less_that_with_no_outer_waters_kJ_per_mol": -29.1}], "the_first_cluster's_B3LYP-D4_atoms_Å": "Pt 0.000 0.000 0.000; Cl -1.265 1.099 -1.650; Cl 1.283 -1.133 1.623; Cl 0.677 2.043 0.882; O -0.627 -1.833 -0.712; O -1.677 -0.055 1.214; O 1.576 -0.013 -1.205; H 1.266 0.305 -2.070; H -1.250 -1.813 -1.521; H -1.553 -0.595 2.047; H -2.046 0.856 1.521; H 0.136 -2.493 -0.946; O -4.286 -0.884 0.459; H -3.336 -0.695 0.610; H -4.381 -1.855 0.629; O -2.197 -2.011 -2.758; H -3.055 -1.530 -2.611; H -2.439 -2.946 -2.842; O 3.341 -2.026 -1.348; H 2.723 -1.252 -1.261; H 3.896 -1.998 -0.554; O -5.144 0.837 2.439; H -5.276 0.350 3.266; H -4.929 0.147 1.764; O -4.367 -3.592 0.840; H -3.404 -3.665 1.055; H -4.829 -3.886 1.639; O -1.517 -1.588 3.387; H -2.217 -1.456 4.045; H -0.681 -1.565 3.880; O -4.520 -0.709 -2.254; H -4.438 0.223 -2.510; H -4.484 -0.708 -1.264; O 0.603 -5.068 1.052; H 1.214 -4.880 1.781; H -0.211 -4.550 1.263; O 1.127 -3.604 -1.228; H 1.073 -4.164 -0.416; H 2.013 -3.165 -1.216; O -1.667 -3.498 1.331; H -1.628 -2.938 2.136; H -1.392 -2.889 0.612; O -2.719 2.083 2.137; H -2.176 2.116 2.954; H -3.603 1.716 2.389; O -0.609 1.768 3.967; H -0.048 1.765 3.169; H -0.707 0.829 4.188"}], "run_times": ["a search by a learned potential (OrbMol-v2, with a cheap continuum), with single points by B3LYP-D4 in C-PCM water in PySCF, 3 runs (3 to 15 atoms): 18 to 107 s each on 8 vCPUs (AMD EPYC).", "relaxation of the likeliest forms by B3LYP-D4 in C-PCM water, in PySCF, 4 runs (12 to 16 atoms): 56 to 586 s each on 8 vCPUs (AMD EPYC).", "a search by a learned potential (OrbMol-v2, with a cheap continuum), with single points and forces by B3LYP-D4 in C-PCM water in PySCF, 2 runs (15 to 16 atoms): 148 to 191 s each on 8 vCPUs (AMD EPYC).", "relaxation of the likeliest forms by B3LYP-D4 in C-PCM water, in PySCF (3 atoms): 17 s on 4 vCPUs (AMD EPYC).", "vibrations by B3LYP-D4 in C-PCM water, in PySCF (3 atoms): 5 s on 4 vCPUs (AMD EPYC).", "def2-TZVPD single points in PySCF, in four functionals in SMD water, and in ωB97M-V also in C-PCM and a vacuum, 10 runs (1 to 13 atoms): 9 to 384 s each on 4 vCPUs (AMD EPYC, Intel Xeon).", "vibrations by B3LYP-D4 in C-PCM water, in PySCF, 2 runs (12 to 13 atoms): 144 to 192 s each on 16 vCPUs (AMD EPYC).", "a search of outer waters by a learned potential (OrbMol-v2, with a cheap continuum), 5 runs (37 to 49 atoms): 419 to 874 s each on 32 vCPUs (AMD EPYC).", "relaxation with outer waters by B3LYP-D4 in C-PCM water, in PySCF, 5 runs (37 to 49 atoms): 310 to 910 s each on 16 vCPUs (AMD EPYC, Intel Xeon).", "vibrations with outer waters by B3LYP-D4 in C-PCM water, in PySCF, 7 runs (37 to 49 atoms): 642 to 2,053 s each on 32 vCPUs (AMD EPYC, Intel Xeon).", "def2-TZVPD single points in PySCF, in three functionals in SMD water, 2 runs (48 to 49 atoms): 1,237 to 1,339 s each on 16 vCPUs (Intel Xeon).", "single point by B3LYP-D4 in C-PCM water, in PySCF (1 atoms): 11 s on 4 vCPUs (AMD EPYC).", "def2-TZVPD single points in PySCF, in three functionals in SMD water, 3 runs (37 atoms): 535 to 639 s each on 8 vCPUs (AMD EPYC, Intel Xeon)."]}